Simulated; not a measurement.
{"formula": "Ga4SbAs3", "space_group": "P-43m", "property": "point defect", "of": {"defect": "Si on Ga's site"}, "method": {"name": "r²SCAN+rVV10 supercell at one k-point, searched from several starting structures in PBEsol, corrected for its size, and set against HSE06's band edges, with the energies of the states that are stable or nearly so from a larger supercell of 96 atoms", "program": "VASP 6.6.1, with our DFT code for the band edges and the permittivity, and pydefect 0.10.1 for the correction", "known_error": "Twenty donors' levels were 0.15 eV from measured ones on average, but the seven deeper than 0.1 eV were 0.4 off and the worst 1.4; formation energies were 0.5 eV off for Schottky and Frenkel pairs, nearly all in halides, and a like calculation of neutral oxygen vacancies was 0.8 eV off; those tests had no larger supercell."}, "notes": ["Only the nearest neighbours are listed, so longer bonds may be left out.", "The remaining notes are on the crystal's structure and ground state.", "With spin–orbit coupling a gap in r²SCAN+rVV10 is usually too narrow, so it needn't be nearer the real one than the gap without."], "caution": "Some of these results are doubtful; see the notes after them.", "structure": {"cell": {"a": 5.764}, "sites": [["Ga", "4e", 0.2584, 0.2584, 0.2584], ["Sb", "1a", 0, 0, 0], ["As", "3c", 0, 0.5, 0.5]], "relaxed_in": "r²SCAN+rVV10", "starting_structure": "an ordered model of a disordered alloy, made by putting other elements into a structure from the Materials Project or the Crystallography Open Database and relaxing it with the learned potential PET-OMat"}, "values": {"host_band_gap_eV": 0.83, "stable_charges": [1, 0], "transition_levels": [{"charges": "+1/0", "above_valence_band_eV": 0.82, "below_conduction_band_eV": 0.01, "kind": "shallow donor"}], "formation_energy_with_fermi_level_at_valence_band_top_eV": {"+1": 0.11, "0": 0.94}, "formation_energy_with_fermi_level_in_mid_gap_eV": 0.53, "growth_for_these_energies": {"favours_the_defect": "most", "chemical_potentials_from_elements_at_0_K_eV": {"Si": 0.0, "Ga": -0.41}, "in_equilibrium_with": ["the phases into which the crystal would decompose, in its place", "elemental Sb", "elemental Si", "solid GaAs from the Materials Project"]}}, "ground_state": {"method": "r²SCAN+rVV10", "program": "our DFT code", "energy_above_hull_meV_per_atom": 29, "magnetic_order": "none"}, "notes_on_the_results": {"notes": ["Charges from +1 to −1 were calculated, in a supercell of 48 atoms whose images lie 10.0 Å apart. There, at one mean-value k-point, away from Γ, VASP relaxed ten defect structures with PBEsol, and then, with r²SCAN+rVV10, the best at each charge that the defect held. A relaxation stops, often at its first step in the second functional, once it is predicted to gain under 4 meV more in the first or 8 meV in the second, and that gain is counted. One that runs out of steps may have up to 50 meV left. The size correction (after Kumagai and Oba) uses a static permittivity of 13.4, from our DFT code's perturbation theory with r²SCAN. That functional gives this crystal a direct gap of only 0.49 eV, so the permittivity is a rough one, from a coarse k-mesh that avoids the points of high symmetry.", "Aligned by the mean electrostatic potential, HSE06's valence-band top lies 0.15 eV below r²SCAN+rVV10's, and its conduction-band bottom 0.24 eV above r²SCAN+rVV10's, whose gap is 0.45 eV with the supercell's settings. These values leave out spin–orbit coupling, which narrows the ground state's gap by 0.14 eV. Unless it is said below, a deep level stays put while those edges move, so its depth changes by that edge's shift.", "With r²SCAN+rVV10, VASP also relaxed the states that are stable or nearly so in a larger supercell, of 96 atoms whose images lie 14.1 Å apart, and corrected them likewise. That changed their energies by 0.00 eV at +1. The results include those changes, while the structures and any other state's energy are the first cell's. Counting from the valence-band top, the first cell alone gave (+1/0) shallow, under 0.01 eV from the conduction-band bottom by a hydrogen-like model.", "The level (+1/0) is shallow: no deeper state of its electron was found by a search that began in PBEsol, and a hydrogen-like model with a calculated band mass of 0.075 free-electron masses binds it by under 0.01 eV.", "At a charge of +1, it has 3 As at 2.41 Å and 1 Sb at 2.55 Å, where Ga had 3 As at 2.47 Å and 1 Sb at 2.58 Å.", "These energies put the crystal 29 meV per atom above its competing phases of other formulas, which is within the functional's error, so it is taken as level with them, which narrows the chemical potentials' range or fixes them.", "With the Fermi level at the valence-band top, the formation energy is 3.11 eV at a charge of −1. By these runs that charge is never stable, and in a larger cell the defect may not keep it.", "The remaining notes are on the crystal's structure and ground state.", "In r²SCAN+rVV10, a gap as narrow as this crystal's is often half the real one, or less."]}, "run_times": {"this_property": ["Our DFT code, r²SCAN single point, 2 runs (8 atoms): 6 s (54 k-points) and 8 s (256 k-points) on 4 vCPUs (AMD EPYC).", "Our DFT code, r²SCAN single point with band energies, 3 runs (8 atoms): from 4 s (5×5×5 k-mesh, bands at 4 k-points) to 14 s (128 k-points, bands at 48 k-points) on 4 vCPUs (AMD EPYC), summing to 25 s.", "Our DFT code, HSE06 single point with band energies (8 atoms, 5×5×5 k-mesh, bands at 1 k-point): 26 s on 16 vCPUs (AMD EPYC).", "Our DFT code, r²SCAN DFPT permittivity and Born charges with their ground state (8 atoms, 54 k-points): 3.7 min on 4 vCPUs (Intel Xeon Platinum 8259CL).", "Our DFT code, r²SCAN DFPT Γ-point phonons with their ground state (8 atoms, 54 k-points): 6.3 min on 4 vCPUs (AMD EPYC 9R45).", "pydefect, finite-size charge corrections, 10 runs: 2 to 3 s each on 4 vCPUs (AMD EPYC), summing to 21 s.", "Its runs, timed or not, include those on the perfect crystal, and any on an element, but not those behind its hull of competing phases."]}}